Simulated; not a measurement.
{"formula": "CaLaCrVO6", "space_group": "Pc", "property": "orbital make-up of the electronic states", "method": {"name": "r²SCAN+U (U = 1 eV on Cr and 1 eV on V), with Löwdin's projections of the states", "program": "our DFT code", "known_error": "In our tests on eleven compounds of Cr to Ni, VASP's U, which acts on other orbitals than our DFT code's, gave the d states 1 to 9 points more of the valence edge, in one made the lowest empty state another band's, and moved the d states' centre up by up to 0.4 eV and the anion's p down by up to 0.6 in the five where those were compared, while another choice of orbitals often changes a share by 10 to 60% of itself."}, "notes": ["Our DFT code projects the states on free atoms' orbitals, made orthogonal by Löwdin's method, and our own script averages over energy, so counts and shares are approximate.", "A shell's centre is the mean energy of the middle 80% of its filled states, over all its element's atoms, and its marks are the means around their 10% and 90% points. Its count includes its share of the bonds, so a formally empty shell has one too.", "What a shell has below the lowest energy that is counted, as in the 2s bands of N, O and F, is left out, so its count can be short.", "Energies are from the valence-band top, and states are counted down to −12 eV. A shell may have gaps between its marks, so its centre is a mean and needn't be a level. Weight in a distant band can pull a mark far out, and the centre too.", "The U lowers the filled states of the shell that it acts on and raises the empty ones, so these figures depend on its size.", "The shares of the highest filled and the lowest empty state are means over any states that are degenerate with them. Those within 0.3 eV can differ, since a flatter band nearby can outweigh that state.", "The rest of the states lies in shells that aren't named, such as most elements' outer s, or in no orbital, as between the atoms. Most metals' empty p shells aren't projected on, so their neighbours' counts and shares take in part of that weight.", "The empty d shell of Ca is projected on for the shares, and not for the counts.", "The d shells of Ca and La are wide enough to take in part of the neighbours' states, so their weight in the filled states can be too high.", "The f shell of La is empty in the free atom, so its count is mixed in from other states, and its weight in the filled states depends much on the projection.", "The remaining notes are on the crystal's structure and ground state.", "In our tests on oxides, the gap in r²SCAN with a U missed measured ones by 0.5 eV on average, and was about as often too wide as too narrow.", "r²SCAN+U can choose the wrong magnetic order, or give one to a crystal that really has none."], "caution": "The crystal's structure or ground state is in some doubt; see the notes after the results.", "values": {"filled_shells": {"La 5d": {"electrons_per_atom": 1.2, "centre_eV": -4.16, "lower_mark_eV": -5.7, "upper_mark_eV": -2.0}, "La 4f": {"electrons_per_atom": 0.2, "centre_eV": -3.06, "lower_mark_eV": -5.1, "upper_mark_eV": -1.4}, "Cr 3d": {"electrons_per_atom": 4.1, "centre_eV": -2.83, "lower_mark_eV": -5.4, "upper_mark_eV": -0.6}, "V 3d": {"electrons_per_atom": 2.9, "centre_eV": -3.71, "lower_mark_eV": -5.7, "upper_mark_eV": -0.1}, "O 2p": {"electrons_per_atom": 5.0, "centre_eV": -3.63, "lower_mark_eV": -5.6, "upper_mark_eV": -1.8}}, "shares_within_0.3_eV_of_the_valence_band_top_percent": {"V 3d": 60, "O 2p": 29, "Cr 3d": 6, "La 5d": 2, "Ca 3d": 1, "La 4f": 1, "the rest": 2}, "shares_within_0.3_eV_of_the_conduction_band_bottom_percent": {"V 3d": 73, "O 2p": 18, "Cr 3d": 4, "La 5d": 2, "La 4f": 1, "Ca 3d": 1, "the rest": 2}, "shares_of_the_highest_filled_state_percent": {"V 3d": 61, "O 2p": 31, "Cr 3d": 2, "La 5d": 2, "La 4f": 1, "Ca 3d": 1, "the rest": 2}, "shares_of_the_lowest_empty_state_percent": {"V 3d": 69, "O 2p": 13, "Cr 3d": 12, "La 5d": 2, "Ca 3d": 1, "La 4f": 1, "the rest": 3}}, "structure": {"cell": {"a": 5.395, "b": 5.42, "c": 9.405, "beta": 124.64}, "sites": [["Ca", "2a", 0, 0.2127, 0], ["La", "2a", 0.4889, 0.2733, 0.4976], ["Cr", "2a", 0.7423, 0.2515, 0.2482], ["V", "2a", 0.2444, 0.2508, 0.7501], ["O", "2a", 0.0008, 0.4578, 0.7841], ["O", "2a", 0.0584, 0.0314, 0.2838], ["O", "2a", 0.4154, 0.4656, 0.2091], ["O", "2a", 0.4851, 0.0351, 0.72], ["O", "2a", 0.5637, 0.2613, 0.9982], ["O", "2a", 0.9312, 0.2325, 0.5005]], "relaxed_in": "r²SCAN+U (U = 1 eV on Cr and 1 eV on V)", "starting_structure": "a calculated one from the Materials Project"}, "ground_state": {"method": "r²SCAN+U", "program": "our DFT code", "energy_above_hull_meV_per_atom": 11, "magnetic_order": "antiferromagnetic"}, "notes_on_the_results": {"notes": ["The remaining notes are on the crystal's structure and ground state.", "The electrons with a U may settle in several states, and this is the lowest that a search found in this cell."]}, "run_times": {"this_property": ["Our DFT code, r²SCAN+U single point with density of states, 2 runs (40 atoms, 4×4×4 k-mesh, 448-point k-mesh for the density of states, spin-polarised): 4.6 to 6.1 min each on 16 vCPUs (AMD EPYC).", "Of these, the runs added for the analysis of the shells (methods run: r²SCAN+U) used 73 vCPU-minutes.", "Of these, the runs added for the analysis of the band edges (methods run: r²SCAN+U) used 97 vCPU-minutes.", "A calculation may also rest on runs that weren't added for it."]}}